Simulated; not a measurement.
{"formula": "U2Co21B6", "space_group": "Fm-3m", "property": "dilute substitutional solute", "of": {"solute": "Cr"}, "method": {"name": "r²SCAN supercell, relaxed in a fixed cell and corrected for its strain", "program": "dft", "known_error": "In pure non-magnetic metals, plain r²SCAN missed 22 measured heats of solution by 0.13 eV on average and up to 0.5, 32 changes of volume by 0.6 Å³ and up to 3.8, with transition metals' the worst, and 18 bindings with a vacancy by 0.07 eV and up to 0.2, and all three heats at saturation were 0.3 to 0.7 eV too high; no compound was checked; no magnet was checked in this functional."}, "notes": ["One atom of Cr took the place of one of Co or U or B in a ferrimagnetic supercell of 116 atoms that repeats every 10.6 Å, and the atoms were relaxed in the fixed cell. Each of five unlike sites was calculated.", "An element's sites are numbered in the order in which the structure lists them.", "The values leave out spin–orbit coupling.", "The remaining notes are on the crystal's structure and ground state.", "r²SCAN puts the magnetic metals Cr, Fe and Co too low in energy beside many of their compounds, so one that has been made can seem unstable, most of all where that element is among its competing phases.", "A partly filled 5f shell has several states in r²SCAN, and a calculation can end in one that is up to 0.1 eV per atom above the lowest, with another gap and another ranking of the magnetic orders. In our tests, r²SCAN's volumes for metals with moments on uranium ran from 4% too small to 7% too large.", "DFT can miss strong correlation in the 5f bands of uranium, so the real states at the Fermi level may be quite different.", "r²SCAN can give a metal moments that are too large, or that the real one lacks, and can choose the wrong order."], "caution": "The crystal's structure or ground state is in some doubt; see the notes after the results.", "structure": {"cell": {"a": 10.554}, "sites": [["U", "8c", 0.25, 0.25, 0.25], ["Co", "4a", 0, 0, 0], ["Co", "32f", 0.3829, 0.3829, 0.3829], ["Co", "48h", 0, 0.1697, 0.1697], ["B", "24e", 0.2737, 0, 0]], "relaxed_in": "r²SCAN", "starting_structure": "a measured one from the Crystallography Open Database"}, "values": {"replaces": "Co", "site": ["Co", "4a", 0, 0, 0], "heat_of_solution_from_its_element_eV": 0.12, "chemical_potential_of_the_replaced_atom_for_that_heat_from_its_element_eV": 0.0, "heat_of_solution_at_saturation_eV": 0.42, "change_of_volume_Å3_per_solute_atom": 3.3, "solute_moment_μB": 2.8}, "ground_state": {"method": "r²SCAN", "program": "dft", "energy_above_hull_meV_per_atom": 6, "magnetic_order": "ferrimagnetic"}, "notes_on_the_results": {"notes": ["Its heat of solution on Co1 is 0.12 eV, counted from antiferromagnetic bcc Cr (space group Im-3m). That is for the growth of the host that favours the solute most, with a chemical potential, counted from the element at 0 K, of 0.00 eV for Co, in equilibrium with elemental Co. The heat would be 0.45 eV on Co2, 0.49 eV on U, 0.60 eV on Co3 and 3.05 eV on B, in the growth that favours each. At saturation the heat on Co1 is 0.42 eV, with chemical potentials, counted from the elements at 0 K, of −0.30 eV for Cr and 0.00 eV for Co, in equilibrium with elemental Co, solid CoB from the Materials Project, solid UCo₃B₂ from the Materials Project and solid UCr₂B₆ (structure by analogy). That heat depends on how stable solid UCr₂B₆ really is, for which only a predicted structure was used. The higher the heat at saturation, the less dissolves. r²SCAN puts the magnetic metal Cr too low in energy beside many of its compounds, so a heat that is counted from it may be some tenths of an eV too high, above all where the solute loses its moment.", "With the Cr on Co1, relaxing moves the nearest atoms: 12 Co by 0.04 Å outwards; 6 B by 0.05 Å inwards. The Cr stays on the site, and as nearest neighbours has 12 Co at 2.57 Å and 6 B at 2.84 Å. By the cell's stress and the host's bulk modulus, each atom of Cr would swell the crystal by 3.3 Å³, or 32% of a mean atom's volume. The Cr has a moment of 2.77 μB, along the host's. It changes the crystal's net moment by +2.37 μB.", "On Co2 the Cr would change the volume by +2.2 Å³, has a moment of 1.81 μB along the host's, and has 3 B at 2.18 Å, 1 U at 2.32 Å and 3 Co at 2.52 Å. On U it would change the volume by −5.4 Å³, has a moment of 2.73 μB against the host's, and has 16 Co at 2.39 to 2.85 Å. On Co3 it would change the volume by +1.9 Å³, has a moment of 2.01 μB along the host's, and has 2 B at 2.16 Å and 6 Co at 2.48 to 2.56 Å. On B it would change the volume by +10.6 Å³, has a moment of 1.44 μB against the host's, and has 9 Co at 2.19 to 2.56 Å.", "No site between the atoms was calculated. Each cell was relaxed again after the Cr had been pushed 0.3 Å off its place, so that no symmetry could hold it. That gained no more than 0.02 eV. A lower form may still have been missed. Zero-point motion and the entropy of vibrations are left out.", "The remaining notes are on the crystal's structure and ground state.", "The ground state's moments on uranium are the spins alone, without the orbital moments that spin–orbit coupling brings. The real moments on uranium, and their order, may be quite different, and in many such metals they vanish."]}, "run_times": {"this_property": ["Choice of a supercell, 2 runs: 2 s each on 16 vCPUs (AMD EPYC).", "r²SCAN single point, 18 runs (spin-polarised): from 58 s (29 atoms, 8×8×8 k-mesh) to 41 min (116 atoms, 128 k-points) on 16 vCPUs, summing to 2.3 h.", "r²SCAN relaxation in a fixed cell, 15 runs (116 atoms, 3×3×3 k-mesh, spin-polarised): from 1.9 min (4 steps) to 19 min (5 steps) on 16 vCPUs, summing to 2.5 h.", "Together these used 76 vCPU-hours.", "Its runs, timed or not, include those on the perfect crystal, but not any shared ones behind its elements' energies and its competing phases."]}}